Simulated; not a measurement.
{"formula": "VSb4O12", "space_group": "P1", "property": "electric field gradients and quadrupole couplings", "method": {"name": "r²SCAN+U (U = 1 eV on V)", "program": "dft", "known_error": "In our tests on 74 crystals, none a known magnet or with a U, 83 quadrupole couplings lay typically 10% from the measured ones, but small ones can be far off, and in four salts with nearly degenerate d orbitals Fe's Mössbauer splittings were mostly 1.6 to 3 times too large."}, "notes": ["The gradients are for atoms at rest. Vzz is the tensor's principal value of largest size. A coupling is the size of eQVzz/h, for the isotope's tabulated quadrupole moment Q (Stone, IAEA, INDC(NDS)-0833, 2021). A site's number counts its element's sites in the structure's order.", "Spin–orbit coupling is left out, which can move the gradients at and beside Sb. In our tests it moved some heavy elements' by next to nothing, and Bi's in Bi₂Se₃ by over half.", "The gradients are those of the magnetic state, whose order, uneven filling of the orbitals or slight distortion can give a site a gradient or an asymmetry that the structure's symmetry forbids. Where it makes a site's atoms differ, the largest is given. An NQR line leaves out the hyperfine field of that order, which would split it.", "The remaining notes are on the crystal's structure and ground state.", "r²SCAN+U can choose the wrong magnetic order, or give one to a crystal that really has none.", "A U can give moments to a compound with one d electron that really has none, as it does the metal SrVO₃, and VO₂, whose ions really pair."], "caution": "Some of these results are doubtful; see the notes after them.", "structure": {"cell": {"a": 5, "b": 5.42, "c": 7.556, "alpha": 94.93, "beta": 90.15, "gamma": 91}, "sites": [["V", "1a", -0.0016, 0.0001, 0.0013], ["Sb", "1a", 0.0132, 0.3968, 0.3084], ["Sb", "1a", 0.4985, 0.8635, 0.7654], ["Sb", "1a", 0.5151, 0.8715, 0.3021], ["Sb", "1a", 0.9983, 0.3925, 0.776], ["O", "1a", 0.1556, 0.3839, 0.5473], ["O", "1a", 0.1854, 0.7005, 0.8747], ["O", "1a", 0.1938, 0.0589, 0.2128], ["O", "1a", 0.2852, 0.1556, 0.8647], ["O", "1a", 0.3271, 0.5664, 0.2211], ["O", "1a", 0.3581, 0.8881, 0.536], ["O", "1a", 0.6663, 0.5452, 0.7264], ["O", "1a", 0.6708, 0.8675, 0.0295], ["O", "1a", 0.6985, 0.1901, 0.3491], ["O", "1a", 0.8333, 0.0511, 0.7535], ["O", "1a", 0.8348, 0.7036, 0.3583], ["O", "1a", 0.9076, 0.3363, 0.0389]], "relaxed_in": "r²SCAN+U (U = 1 eV on V)", "starting_structure": "a calculated one from the Materials Project"}, "values": {"sites": {"V": {"Vzz_1e21_V_per_m2": 5.15, "asymmetry": 0.37, "isotope": "51V", "quadrupole_coupling_size_MHz": 6.48, "highest_NQR_line_MHz": 1.37}, "Sb1": {"Vzz_1e21_V_per_m2": -8.65, "asymmetry": 0.48, "Vzz_axis": "towards a neighbouring O", "isotope": "121Sb", "quadrupole_coupling_size_MHz": 114, "highest_NQR_line_MHz": 32.7}, "Sb2": {"Vzz_1e21_V_per_m2": -4.48, "asymmetry": 0.09, "Vzz_axis": "at 47° to its shortest bond (to O)", "isotope": "121Sb", "quadrupole_coupling_size_MHz": 58.8, "highest_NQR_line_MHz": 17.6}, "Sb3": {"Vzz_1e21_V_per_m2": -11.1, "asymmetry": 0.98, "isotope": "121Sb", "quadrupole_coupling_size_MHz": 145, "highest_NQR_line_MHz": 38.5}, "Sb4": {"Vzz_1e21_V_per_m2": 6.22, "asymmetry": 0.95, "Vzz_axis": "at 90° to its shortest bond (to O)", "isotope": "121Sb", "quadrupole_coupling_size_MHz": 81.6, "highest_NQR_line_MHz": 21.8}, "O1": {"Vzz_1e21_V_per_m2": 14.5, "asymmetry": 0.5, "isotope": "17O", "quadrupole_coupling_size_MHz": 9.0, "highest_NQR_line_MHz": 2.58}, "O2": {"Vzz_1e21_V_per_m2": -11.7, "asymmetry": 0.65, "isotope": "17O", "quadrupole_coupling_size_MHz": 7.27, "highest_NQR_line_MHz": 2.04}, "O3": {"Vzz_1e21_V_per_m2": -8.13, "asymmetry": 0.79, "isotope": "17O", "quadrupole_coupling_size_MHz": 5.03, "highest_NQR_line_MHz": 1.38}, "O4": {"Vzz_1e21_V_per_m2": 9.52, "asymmetry": 0.91, "isotope": "17O", "quadrupole_coupling_size_MHz": 5.9, "highest_NQR_line_MHz": 1.58}, "O5": {"Vzz_1e21_V_per_m2": 14.7, "asymmetry": 0.51, "isotope": "17O", "quadrupole_coupling_size_MHz": 9.08, "highest_NQR_line_MHz": 2.6}, "O6": {"Vzz_1e21_V_per_m2": 13.6, "asymmetry": 0.57, "isotope": "17O", "quadrupole_coupling_size_MHz": 8.44, "highest_NQR_line_MHz": 2.4}, "O7": {"Vzz_1e21_V_per_m2": 14.3, "asymmetry": 0.48, "isotope": "17O", "quadrupole_coupling_size_MHz": 8.86, "highest_NQR_line_MHz": 2.55}, "O8": {"Vzz_1e21_V_per_m2": 5.44, "asymmetry": 0.98, "isotope": "17O", "quadrupole_coupling_size_MHz": 3.37, "highest_NQR_line_MHz": 0.894}, "O9": {"Vzz_1e21_V_per_m2": 15.6, "asymmetry": 0.36, "isotope": "17O", "quadrupole_coupling_size_MHz": 9.64, "highest_NQR_line_MHz": 2.82}, "O10": {"Vzz_1e21_V_per_m2": 10.5, "asymmetry": 0.67, "isotope": "17O", "quadrupole_coupling_size_MHz": 6.5, "highest_NQR_line_MHz": 1.82}, "O11": {"Vzz_1e21_V_per_m2": 13.6, "asymmetry": 0.42, "isotope": "17O", "quadrupole_coupling_size_MHz": 8.42, "highest_NQR_line_MHz": 2.45}, "O12": {"Vzz_1e21_V_per_m2": 8.37, "asymmetry": 0.98, "isotope": "17O", "quadrupole_coupling_size_MHz": 5.18, "highest_NQR_line_MHz": 1.38}}}, "ground_state": {"method": "r²SCAN+U", "program": "dft", "energy_above_hull_meV_per_atom": 69, "magnetic_order": "ferromagnetic", "kind_of_order_is_decided_in_this_method": false}, "notes_on_the_results": {"notes": ["By Löwdin's projections, Sb1's p orbital along the axis of Vzz holds 0.58 electrons, and the two across it 0.57 each on average; Sb3's p orbital along the axis of Vzz holds 0.57 electrons, and the two across it 0.57 each on average; Sb4's p orbital along the axis of Vzz holds 0.56 electrons, and the two across it 0.57 each on average. These counts move charge from anions to cations, so they compare only between sites with like neighbours, and to about 0.03 electron. In our tests an imbalance of under 0.2 electron followed the gradient poorly.", "Where the asymmetry is near 1, Vzz's sign and axis say little.", "The remaining notes are on the crystal's structure and ground state.", "The magnetic order is undecided, since the lowest states are too close to rank with confidence.", "The electrons with a U may settle in several states, and this is the lowest that a search found in this cell."]}, "run_times": {"this_property": ["r²SCAN+U single point with electric field gradients (17 atoms, 192 k-points, spin-polarised): 66 s on 16 vCPUs (AMD EPYC).", "r²SCAN+U single point (17 atoms, 192 k-points, spin-polarised): 64 s on 16 vCPUs (AMD EPYC).", "Together these used 35 vCPU-minutes."]}}